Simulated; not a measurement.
{"formula": "MgCl2", "space_group": "R-3m", "property": "effective masses", "method": {"name": "r²SCAN+rVV10 without spin–orbit coupling or phonons, as the bare bands' conductivity masses, averaged over each edge's carriers at 300 K", "program": "The DFT code and BoltzTraP2 26.3.1", "known_error": "In our tests against HSE06 with spin–orbit coupling, r²SCAN's mean masses were 8% off for the electrons of 12 semiconductors and 13% off for the holes of nine, which were mostly too light."}, "notes": ["A carrier's mass is the harmonic mean over directions.", "The distance to the next band is the least at one k-point, among the states within 0.1 eV of the edge.", "The remaining notes are on the crystal's structure and ground state.", "The gap of a halide in r²SCAN+rVV10 is typically 25 to 35% too narrow, by our tests."], "structure": {"cell": {"a": 3.624, "c": 17.513}, "sites": [["Mg", "3a", 0, 0, 0], ["Cl", "6c", 0, 0, 0.2553]], "relaxed_in": "r²SCAN+rVV10", "starting_structure": "a calculated one from the Materials Project"}, "values": {"electron_mass_mₑ": 0.38, "electron_masses_by_direction_mₑ": {"in the ab plane": 0.36, "along c": 0.45}, "electron_density_of_states_mass_mₑ": 0.38, "effective_density_of_conduction_states_at_300_K_per_cm3": 5.9e+18, "conduction_bottom_at": "Γ", "distance_to_the_next_conduction_band_eV": 1.23, "hole_mass_mₑ": 1.6, "hole_masses_by_direction_mₑ": {"in the ab plane": 5.6, "along c": 0.67}, "hole_density_of_states_mass_mₑ": 3.2, "effective_density_of_valence_states_at_300_K_per_cm3": 1.4e+20, "valence_top_at": "Γ", "distance_to_the_next_valence_band_eV": 0.2}, "ground_state": {"method": "r²SCAN+rVV10", "program": "dft", "energy_above_hull_meV_per_atom": 0, "magnetic_order": "none"}, "run_times": {"this_property": ["r²SCAN+rVV10 single point with band energies, 6 runs (3 atoms, 196 k-points): from 4 s (bands at 3 k-points) to 9 s (bands at 320 k-points) on 4 vCPUs (AMD EPYC), summing to 41 s.", "BoltzTraP2, band interpolation and Boltzmann transport (3 atoms, 4 bands, 515 irreducible k-points): 53 s on 4 vCPUs (AMD EPYC).", "Together these used 6.3 vCPU-minutes."]}}